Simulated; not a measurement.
{"series": "Loss of an alkene from NHtBu in B(NHtBu)Z2, in the gas", "what_changes": "the ligand Z, which stays", "about": "These values are gathered from the members' own records, and the series may have further members that aren't given here. A pair of members is compared in the methods that have both. The methods disagree on it if two put it in opposite orders, each by more than any stated margin, and it's otherwise too close to tell if one is within that margin. Signs are counted likewise. A percentage is null where the mean size is within the margin. Agreement between methods doesn't show that they're right.", "quantities": [{"quantity": "the reaction's enthalpy at 298 K, in kJ/mol", "methods_and_checks": ["Single points, in Gaussian bases, on PBE0-D3(BJ) structures, with shared vibrational and spin–orbit terms. CCSD(T) is in a triple-zeta basis, with MP2's correction to quadruple zeta. A member may never have been made. The check that follows covers only the members that are marked as within it. On 16 measured enthalpies of reductive elimination (of H2, CH4, SiH4 or a halogen, mostly from groups 13 and 14), ωB97M-V is off by a mean of 11 kJ/mol (3.7%), and passes the marks that were set beforehand."], "members": [{"member": "BH2(NHtBu) (Z = H)", "ωB97M-V": 67.2, "PBE0-D3(BJ)": 73.3, "r²SCAN-D4": 67.0, "ωB97M(2)": 70.5, "CCSD(T)": 67.8}, {"member": "BMe2(NHtBu) (Z = Me)", "ωB97M-V": 56.4, "PBE0-D3(BJ)": 61.3, "r²SCAN-D4": 54.0, "ωB97M(2)": 59.2, "CCSD(T)": 57.1}, {"member": "BCl2(NHtBu) (Z = Cl)", "ωB97M-V": 63.6, "PBE0-D3(BJ)": 68.9, "r²SCAN-D4": 61.0, "ωB97M(2)": 67.1, "CCSD(T)": 64.6}, {"member": "B(NHtBu)3 (Z = NHtBu, tert-butylamido)", "ωB97M-V": 57.6, "PBE0-D3(BJ)": 62.5, "r²SCAN-D4": 55.4, "ωB97M(2)": 59.5, "CCSD(T)": 57.0}], "agreement": {"margin": 4.0, "all methods": {"on_each_member's_sign": {"agree": 4, "disagree": 0}, "on_each_pair's_order": {"agree": 4, "disagree": 0, "too_close_to_tell": 2}}, "PBE0-D3(BJ) against ωB97M-V": {"on_each_member's_sign": {"agree": 4, "disagree": 0}, "on_each_pair's_order": {"agree": 4, "disagree": 0, "too_close_to_tell": 2}, "mean_difference": 5.3, "mean_absolute_difference_as_percent_of_the_mean_size": 8.7, "mean_absolute_difference_in_changes_between_members_as_percent_of_their_mean_size": 10.4}, "r²SCAN-D4 against ωB97M-V": {"on_each_member's_sign": {"agree": 4, "disagree": 0}, "on_each_pair's_order": {"agree": 4, "disagree": 0, "too_close_to_tell": 2}, "mean_difference": -1.85, "mean_absolute_difference_as_percent_of_the_mean_size": 3.0, "mean_absolute_difference_in_changes_between_members_as_percent_of_their_mean_size": 19.3}, "ωB97M(2) against ωB97M-V": {"on_each_member's_sign": {"agree": 4, "disagree": 0}, "on_each_pair's_order": {"agree": 4, "disagree": 0, "too_close_to_tell": 2}, "mean_difference": 2.87, "mean_absolute_difference_as_percent_of_the_mean_size": 4.7, "mean_absolute_difference_in_changes_between_members_as_percent_of_their_mean_size": 13.8}, "CCSD(T) against ωB97M-V": {"on_each_member's_sign": {"agree": 4, "disagree": 0}, "on_each_pair's_order": {"agree": 4, "disagree": 0, "too_close_to_tell": 2}, "mean_difference": 0.425, "mean_absolute_difference_as_percent_of_the_mean_size": 1.2, "mean_absolute_difference_in_changes_between_members_as_percent_of_their_mean_size": 12.8}}}, {"quantity": "the saddle point's enthalpy over the separate reactants at 298 K, in kJ/mol", "methods_and_checks": ["Single points, in Gaussian bases, on PBE0-D3(BJ) structures, with shared vibrational and spin–orbit terms. CCSD(T) is in a triple-zeta basis, with MP2's correction to quadruple zeta. A member may never have been made. The check that follows covers only the members that are marked as within it. A check on 9 measured activation energies (of β-hydride elimination from alkyls of B, Al and Ga, and of the decay of SiH4, Si2H6 and GeH4) missed its marks, as only 5 gave a saddle in PBE0. With ωB97M-V added for such saddles, 9 of the same cases give one, and ωB97M-V is off by a mean of 10 kJ/mol (6.3%), and most on Si2H6, whose saddle lies under its products. Its changes between like molecules are 83% off, and too few are clear for a verdict."], "members": [{"member": "BH2(NHtBu) (Z = H)", "ωB97M-V": 333.2, "PBE0-D3(BJ)": 323.8, "r²SCAN-D4": 306.9, "ωB97M(2)": 340.8, "CCSD(T)": 344.0}, {"member": "BMe2(NHtBu) (Z = Me)", "ωB97M-V": 334.1, "PBE0-D3(BJ)": 323.4, "r²SCAN-D4": 305.2, "ωB97M(2)": 339.6, "CCSD(T)": 341.5}, {"member": "BCl2(NHtBu) (Z = Cl)", "ωB97M-V": 294.7, "PBE0-D3(BJ)": 288.3, "r²SCAN-D4": 269.6, "ωB97M(2)": 303.3, "CCSD(T)": 307.8}, {"member": "B(NHtBu)3 (Z = NHtBu, tert-butylamido)", "ωB97M-V": 280.9, "PBE0-D3(BJ)": 275.5, "r²SCAN-D4": 272.3, "ωB97M(2)": 283.9, "CCSD(T)": 283.5}], "agreement": {"margin": 4.0, "all methods": {"on_each_member's_sign": {"agree": 4, "disagree": 0}, "on_each_pair's_order": {"agree": 4, "disagree": 0, "too_close_to_tell": 2}}, "PBE0-D3(BJ) against ωB97M-V": {"on_each_member's_sign": {"agree": 4, "disagree": 0}, "on_each_pair's_order": {"agree": 5, "disagree": 0, "too_close_to_tell": 1}, "mean_difference": -7.97, "mean_absolute_difference_as_percent_of_the_mean_size": 2.6, "mean_absolute_difference_in_changes_between_members_as_percent_of_their_mean_size": 9.5}, "r²SCAN-D4 against ωB97M-V": {"on_each_member's_sign": {"agree": 4, "disagree": 0}, "on_each_pair's_order": {"agree": 4, "disagree": 0, "too_close_to_tell": 2}, "mean_difference": -22.2, "mean_absolute_difference_as_percent_of_the_mean_size": 7.2, "mean_absolute_difference_in_changes_between_members_as_percent_of_their_mean_size": 31.3}, "ωB97M(2) against ωB97M-V": {"on_each_member's_sign": {"agree": 4, "disagree": 0}, "on_each_pair's_order": {"agree": 5, "disagree": 0, "too_close_to_tell": 1}, "mean_difference": 6.18, "mean_absolute_difference_as_percent_of_the_mean_size": 2.0, "mean_absolute_difference_in_changes_between_members_as_percent_of_their_mean_size": 9.5}, "CCSD(T) against ωB97M-V": {"on_each_member's_sign": {"agree": 4, "disagree": 0}, "on_each_pair's_order": {"agree": 5, "disagree": 0, "too_close_to_tell": 1}, "mean_difference": 8.48, "mean_absolute_difference_as_percent_of_the_mean_size": 2.7, "mean_absolute_difference_in_changes_between_members_as_percent_of_their_mean_size": 17.6}}}]}